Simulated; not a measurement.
{"formula": "Co3Te4", "space_group": "C2/m", "property": "band gap", "method": {"name": "HSE06, without phonons or spin–orbit coupling", "program": "dft", "known_error": "In our tests HSE06 left no gap in two magnets that are measured to have one of about 1 eV or more."}, "notes": ["The calculation keeps the crystal's symmetry, so it could miss a gap that needs orbitals or charges to order, or atoms to pair.", "The remaining notes are on the crystal's structure and ground state.", "r²SCAN can give a metal moments that are too large, or that the real one lacks, and can choose the wrong order.", "r²SCAN puts the magnetic metals Cr, Fe and Co too low in energy beside many of their compounds, so this crystal's energy above the hull may be too high."], "structure": {"cell": {"a": 12.755, "b": 3.915, "c": 6.692, "beta": 121.33}, "sites": [["Co", "2a", 0, 0, 0], ["Co", "4i", 0.251, 0, 0.2586], ["Te", "4i", 0.133, 0, 0.4697], ["Te", "4i", 0.3687, 0, 0.0363]], "relaxed_in": "r²SCAN", "starting_structure": "a calculated one from the Alexandria database"}, "values": {"band_gap_eV": 0.0}, "ground_state": {"method": "r²SCAN", "program": "dft", "energy_above_hull_meV_per_atom": 52, "band_gap_eV": 0.0, "band_gap_with_spin_orbit_eV": 0.0, "magnetic_order": "antiferromagnetic"}, "run_times": {"this_property": ["HSE06 single point with band energies (14 atoms, 72 k-points, bands at 7 k-points, spin-polarised): 2.2 min on 16 vCPUs (AMD EPYC).", "HSE06 single point with band energies (14 atoms, 72 k-points, bands at 7 k-points, spin-polarised): 89 s on 32 vCPUs (AMD EPYC).", "PBEsol+U single point, 6 runs (14 atoms, 12 k-points, spin-polarised): 10 to 14 s each on 4 vCPUs (AMD EPYC), summing to 71 s.", "PBEsol+U search for the lowest filling of the orbitals (14 atoms, 12 k-points, spin-polarised, light settings): 69 s on 4 vCPUs (AMD EPYC).", "Together these used 91 vCPU-minutes."]}}